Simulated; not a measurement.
{"formula": "GeSb2Se4", "space_group": "R3m", "property": "dielectric response", "method": {"name": "r²SCAN perturbation theory for the field, and r²SCAN+rVV10 finite displacements for the vibrations, at 0 K", "program": "dft", "known_error": "In our tests against measurements, in r²SCAN, electronic permittivities were typically 5% off (81 crystals)."}, "notes": ["The remaining notes are on the crystal's structure and ground state.", "With spin–orbit coupling a gap in r²SCAN+rVV10 is usually too narrow, so it needn't be nearer the real one than the gap without."], "caution": "Some of these results are doubtful; see the notes after them.", "structure": {"cell": {"a": 3.984, "c": 39.616}, "sites": [["Ge", "3a", 0, 0, 0], ["Sb", "3a", 0, 0, 0.1416], ["Sb", "3a", 0, 0, 0.5708], ["Se", "3a", 0, 0, 0.2777], ["Se", "3a", 0, 0, 0.4358], ["Se", "3a", 0, 0, 0.6987], ["Se", "3a", 0, 0, 0.8572]], "relaxed_in": "r²SCAN+rVV10", "starting_structure": "a calculated one, made by putting other elements into a structure from the Materials Project or the Crystallography Open Database and relaxing it with the learned potential PET-OMat"}, "values": {"static_permittivity": null, "electronic_permittivity": null, "ionic_permittivity": null, "refractive_index": null, "principal_refractive_indices": null, "birefringence": null, "reflectance_below_the_gap": null, "electronic_polarisability_Å3_per_formula_unit": null, "static_permittivity_tensor": null, "electronic_permittivity_tensor": null, "born_charges_e": null, "infrared_active_frequencies_cm-1": null, "permittivity_that_each_adds": null, "other_optical_frequencies_cm-1": null, "highest_polar_longitudinal_frequency_cm-1": null}, "ground_state": {"method": "r²SCAN+rVV10", "program": "dft", "energy_above_hull_meV_per_atom": 45, "magnetic_order": "none"}, "notes_on_the_results": {"notes": ["The numbers that follow are only as calculated, and are too unsure to count as results. In r²SCAN+rVV10 the least direct gap is only 0.27 eV, under our limit of 0.3 eV, below which the response to a field may not be converged.", "Electronic permittivity ε∞, with the ions held: 33.73 in the plane of a and b and 21.69 along c, with a mean of 29.72. Well below the gap and above the vibrations, the mean gives a refractive index of 5.451, and the birefringence is 1.150, with the lower index for a field along c. The least direct gap is only 0.27 eV in r²SCAN, whose gaps are usually too narrow, so the electronic permittivity and the figures that follow from it may be too large. In our tests r²SCAN's ε∞ was 7% above measurement in GaAs, but 29% in Cu₂O, whose band edge has d states.", "Born charges in e, as means over directions, with their range over an element's sites: Ge +2.50, Sb +5.69 to +6.31, Se −4.82 to −2.97.", "Static permittivity, with the ions free and the cell held: 120 in the plane of a and b and 26.2 along c, with a mean of 88.8. Of the 59.1 that the ions add to the mean permittivity, 38.9 comes from the vibration at 93 cm⁻¹ (kinetic energy 59% Se and 34% Sb) and 15.7 from that at 37 cm⁻¹ (38% Se, 36% Ge and 26% Sb). The polar vibrations' mean frequency, weighted by what each adds and taken over inverse squares, is 59 cm⁻¹.", "Optical vibrations at Γ, without the longitudinal shift, in cm⁻¹: 37* (×2), 51* (×2), 55*, 83*, 93* (×2), 128* (×2), 135* (×2), 151*, 156* (×2), 191*, 213*, 217*. Those marked * are infrared-active. The lowest optical vibration's kinetic energy is 38% Se, 36% Ge and 26% Sb, and the highest one's 48% Ge and 45% Se. With the field that a long polar wave brings, the highest frequency in any direction is 217 cm⁻¹.", "Spin–orbit coupling closes the gap in r²SCAN+rVV10, so these values, which leave it out, may be far off.", "The remaining notes are on the crystal's structure and ground state.", "Another structure of this formula, one from OQMD in space group R-3m, lies 15 meV per atom below the crystal.", "In r²SCAN+rVV10, a gap as narrow as this crystal's is often half the real one, or less."]}, "run_times": {"this_property": ["r²SCAN+rVV10 finite-difference Γ-point phonons with their ground state (7 atoms, 256 k-points): 69 s on 16 vCPUs (AMD EPYC).", "r²SCAN DFPT permittivity and Born charges with their ground state (7 atoms, 256 k-points, 2,312-point k-mesh for the density and further k-points of its own for the field's response): 3.7 min on 16 vCPUs (AMD EPYC).", "Together these used 77 vCPU-minutes."]}}